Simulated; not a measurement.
{"formula": "CaPtAs2", "space_group": "P2/m", "property": "electric field gradients and quadrupole couplings", "method": {"name": "r²SCAN", "program": "dft", "known_error": "In our tests on 74 crystals, 83 quadrupole couplings of various elements lay typically 10% from the measured ones, and within 25% four times in five, though small ones can be far off."}, "notes": ["The gradients are for atoms at rest. Vzz is the tensor's principal value of largest size. A coupling is the size of eQVzz/h, for the isotope's tabulated quadrupole moment Q (Stone, IAEA, INDC(NDS)-0833, 2021).", "Spin–orbit coupling is left out, which can move the gradients at and beside Pt. In our tests it moved some heavy elements' by next to nothing, and Bi's in Bi₂Se₃ by over half."], "caution": "Some of these results are doubtful; see the notes after them.", "values": {"sites": {"Ca": {"Vzz_1e21_V_per_m2": -1.05, "asymmetry": 0.46, "isotope": "43Ca", "quadrupole_coupling_size_MHz": 1.04, "highest_NQR_line_MHz": 0.218}, "Pt": {"Vzz_1e21_V_per_m2": null}, "As": {"Vzz_1e21_V_per_m2": 17.6, "asymmetry": 0.13, "Vzz_axis": "towards a neighbouring As", "isotope": "75As", "quadrupole_coupling_size_MHz": 133, "highest_NQR_line_MHz": 66.5}}}, "structure": {"cell": {"a": 4.747, "b": 3.977, "c": 4.681, "beta": 99.86}, "sites": [["Ca", "1a", 0, 0, 0], ["Pt", "1g", 0.5, 0, 0.5], ["As", "2n", 0.2463, 0.5, 0.6507]], "relaxed_in": "r²SCAN", "starting_structure": "a calculated one from the Alexandria database"}, "ground_state": {"method": "r²SCAN", "program": "dft", "energy_above_hull_meV_per_atom": 77, "magnetic_order": "none"}, "notes_on_the_results": {"notes": ["In 10²¹ V/m², Vzz comes out as +38.3 (asymmetry 0.38) at Pt. That isn't given as a value, since it's what is left of large parts that cancel, on which our codes have disagreed.", "By Löwdin's projections, As's p orbital along the axis of Vzz holds 1.01 electrons, and the two across it 1.32 each on average. These counts move charge from anions to cations, so they compare only between sites with like neighbours, and to about 0.03 electron. In our tests such counts followed large changes of a gradient, but not always those of about 10%.", "At Ca, a coarser mesh of k-points may change the gradient by up to a quarter, or by 0.04 × 10²¹ V/m² where it is small."]}, "run_times": {"this_property": ["r²SCAN single point with electric field gradients, 2 runs (4 atoms): 13 s (4,590 k-points) and 32 s (12,096 k-points) on 16 vCPUs.", "r²SCAN single point (4 atoms, 2,420 k-points): 18 s on 16 vCPUs (AMD EPYC).", "Together these used 17 vCPU-minutes."]}}